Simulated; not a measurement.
{"formula": "Nd2O3", "space_group": "P-3m1", "property": "band gap", "method": {"name": "HSE06, without phonons or spin–orbit coupling", "program": "our DFT code"}, "notes": ["Real 4f levels can lie within the gap, and absorb light below it.", "The remaining notes are on the crystal's structure and ground state.", "A real form can lie above another if it is made at high pressure or temperature. DFT can also misrank two forms, as r²SCAN puts rutile above anatase, and hcp Co above bcc.", "Nd is calculated as trivalent, with its 4f electrons held in the core, so their moment and levels are left out. Its PAW file is pslibrary's, regenerated with an added f projector that was set by agreement with VASP."], "caution": "The crystal's structure or ground state is in some doubt; see the notes after the results.", "values": {"band_gap_eV": 5.26, "gap_type": "indirect", "valence_top_at": "Γ", "conduction_bottom_at": "K", "least_direct_gap_eV": 5.67, "least_direct_gap_at": "K"}, "measured": ["The measured band gap is 4.7 eV, at an unstated temperature, from optical measurements, taken here to be of the form with space group P-3m1 (quoted by Gillen et al., arXiv:1208.0503, 2012). The calculation holds the 4f electrons of Nd in the core, and so leaves out their levels, which may set a measured gap.", "The measured optical gap is 4.7 eV, at an unstated temperature, on a single crystal, taken here to be of the form with space group P-3m1 (quoted by Boust et al., arXiv:2110.00400, 2021). The calculation holds the 4f electrons of Nd in the core, and so leaves out their levels, which may set a measured gap.", "A measured gap includes the effects of vibrations and of spin–orbit coupling, which usually narrow it, and an optical one is lower again by the exciton's binding. Where the gap is indirect, a value that isn't said to be direct or indirect may be the lowest direct gap.", "A measured optical gap includes the effect of vibrations, which usually narrow it, by as much as 1 eV in the widest gaps. The exciton's binding lowers it too, and only some calculations include that. It can lie above a calculated one where the gap is indirect or forbidden, or where it is read from a Tauc plot, which depends on the kind of transition that is assumed.", "Measured: band gap 4.4 eV (optical measurement).", "Measured: band gap 4.7 eV (single crystal, optical absorption edge).", "Measured: band gap 4.6 eV.", "Measured on Nd2O3 (C-form, Ia-3): optical gap 4.0 eV (film, 298 K, UV absorption edge).", "Measured on Nd2O3 (Ia-3): optical gap 4.8 eV (give or take 0.1, at an unstated temperature, by spectroscopic ellipsometry, on an epitaxial film)."], "structure": {"cell": {"a": 3.851, "c": 6.03}, "sites": [["Nd", "2d", "1/3", "2/3", 0.2478], ["O", "1a", 0, 0, 0], ["O", "2d", "1/3", "2/3", 0.6454]], "relaxed_in": "r²SCAN", "starting_structure": "a calculated one from the Materials Project"}, "ground_state": {"method": "r²SCAN", "program": "our DFT code", "energy_above_hull_meV_per_atom": 6, "band_gap_eV": 4.24, "magnetic_order_without_4f_moments": "none"}, "notes_on_the_results": {"notes": ["The remaining notes are on the crystal's structure and ground state.", "The crystal lies 6 meV per atom above another structure of this formula, a measured one (COD 1537846) in space group Ia-3."], "on_the_method": {"known_error": "In our tests on crystals other than halides to which it gave 4 to 6 eV, HSE06 missed 14 measured band gaps by 0.4 eV on average, nearly always too narrow, and 28 edges of absorption by as much, either way."}}, "run_times": {"this_property": ["Our DFT code, HSE06 single point with band energies (5 atoms, 75 k-points, bands at 7 k-points): 36 s on 16 vCPUs (AMD EPYC)."]}}